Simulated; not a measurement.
{"formula": "CeYAl2O6", "space_group": "Imm2", "property": "band gap", "method": {"name": "HSE06, without phonons or spin–orbit coupling", "program": "dft", "known_error": "We have no test on such magnets, and in our tests on 44 magnetic insulators of 3d metals HSE06 missed the measured gap by 0.7 eV on average."}, "notes": ["The remaining notes are on the crystal's structure and ground state.", "r²SCAN+U can choose the wrong magnetic order, or give one to a crystal that really has none."], "caution": "The crystal's structure or ground state is in some doubt; see the notes after the results.", "values": {"band_gap_eV": 3.5, "gap_type": "direct", "valence_top_at": "Γ", "conduction_bottom_at": "Γ", "least_direct_gap_eV": 3.5, "sizes_of_the_largest_moments_within_atomic_spheres_μB": {"Ce": 0.94}}, "structure": {"cell": {"a": 5.287, "b": 7.466, "c": 5.305}, "sites": [["Ce", "2a", 0, 0, 0], ["Y", "2b", 0, 0.5, 0.0154], ["Al", "4d", 0, 0.2498, 0.5019], ["O", "2a", 0, 0, 0.4402], ["O", "2b", 0, 0.5, 0.5841], ["O", "8e", 0.2425, 0.2888, 0.2431]], "relaxed_in": "r²SCAN+U (U = 1 eV on Ce)", "starting_structure": "a guess, made by putting other elements into another crystal's structure, and relaxing or resizing it with learned potentials"}, "ground_state": {"method": "r²SCAN+U", "program": "dft", "energy_above_hull_meV_per_atom": 25, "band_gap_eV": 1.85, "magnetic_order": "ferromagnetic", "kind_of_order_is_decided_in_this_method": false}, "notes_on_the_results": {"notes": ["Both edges belong to the majority spin.", "The remaining notes are on the crystal's structure and ground state.", "The magnetic order is undecided, since the lowest states are too close to rank with confidence.", "The gap depends on the order: in r²SCAN+U and on the same k-points, another state, with opposed spins and no net moment, has a gap that is 0.09 eV wider."]}, "run_times": {"this_property": ["HSE06 single point with band energies (10 atoms, 4×4×4 k-mesh, bands at 4 k-points, spin-polarised): 43 s on 16 vCPUs (AMD EPYC)."]}}